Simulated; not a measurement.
{"formula": "Cs2VI5", "space_group": "Fmm2", "property": "orbital make-up of the electronic states", "method": {"name": "r²SCAN+U+rVV10 (U = 1 eV on V), with Löwdin's projections of the states", "program": "our DFT code", "known_error": "In our tests on eleven compounds of Cr to Ni, VASP's U, which acts on other orbitals than our DFT code's, gave the d states 1 to 9 points more of the valence edge, in one made the lowest empty state another band's, and moved the d states' centre up by up to 0.4 eV and the anion's p down by up to 0.6 in the five where those were compared, while another choice of orbitals often changes a share by 10 to 60% of itself."}, "notes": ["Our DFT code projects the states on free atoms' orbitals, made orthogonal by Löwdin's method, and our own script averages over energy, so counts and shares are approximate.", "A shell's centre is the mean energy of the middle 80% of its filled states, over all its element's atoms, and its marks are the means around their 10% and 90% points. Its count includes its share of the bonds, so a formally empty shell has one too.", "Energies are from the valence-band top, and states are counted down to −17 eV. A shell may have gaps between its marks, so its centre is a mean and needn't be a level. Weight in a distant band can pull a mark far out, and the centre too.", "The U lowers the filled states of the shell that it acts on and raises the empty ones, so these figures depend on its size.", "The shares of the highest filled and the lowest empty state are means over any states that are degenerate with them. Those within 0.3 eV can differ, since a flatter band nearby can outweigh that state.", "The rest of the states lies in shells that aren't named, such as most elements' outer s, or in no orbital, as between the atoms. Most metals' empty p shells aren't projected on, so their neighbours' counts and shares take in part of that weight.", "The empty d shell of Cs isn't projected on, so the other atoms' shares take in part of that weight.", "These states are calculated without spin–orbit coupling, which would split Cs 5p and I 5p.", "The remaining notes are on the crystal's structure and ground state.", "In our tests on five chlorides and bromides, the gap in r²SCAN with a U was up to 1.5 eV too narrow.", "r²SCAN+U+rVV10 can choose the wrong magnetic order, or give one to a crystal that really has none."], "caution": "The crystal's structure or ground state is in some doubt; see the notes after the results.", "structure": {"cell": {"a": 11.754, "b": 12.067, "c": 10.609}, "sites": [["Cs", "8b", 0.25, 0.25, 0], ["V", "4a", 0, 0, 0.2073], ["I", "4a", 0, 0, 0.9639], ["I", "8c", 0, 0.2303, 0.2402], ["I", "8d", 0.2234, 0, 0.2663]], "relaxed_in": "r²SCAN+U+rVV10 (U = 1 eV on V)", "starting_structure": "a calculated one from the Alexandria database"}, "values": {"filled_shells": {"Cs 5p": {"electrons_per_atom": 6.0, "centre_eV": -7.65, "lower_mark_eV": -7.7, "upper_mark_eV": -7.6}, "V 3d": {"electrons_per_atom": 3.6, "centre_eV": -1.59, "lower_mark_eV": -2.9, "upper_mark_eV": -0.3}, "I 5p": {"electrons_per_atom": 5.5, "centre_eV": -1.62, "lower_mark_eV": -3.0, "upper_mark_eV": -0.5}}, "shares_within_0.3_eV_of_the_valence_band_top_percent": {"I 5p": 75, "V 3d": 23, "the rest": 1}, "shares_within_0.3_eV_of_the_conduction_band_bottom_percent": {"V 3d": 75, "I 5p": 23, "the rest": 2}, "shares_of_the_highest_filled_state_percent": {"I 5p": 83, "V 3d": 16, "the rest": 1}, "shares_of_the_lowest_empty_state_percent": {"V 3d": 76, "I 5p": 21, "the rest": 3}}, "ground_state": {"method": "r²SCAN+U+rVV10", "program": "our DFT code", "energy_above_hull_meV_per_atom": 62, "magnetic_order": "antiferromagnetic"}, "notes_on_the_results": {"notes": ["The highest energy at which Cs 5p holds most of the states is −7.54 eV, and the next band begins 3.70 eV above that.", "The remaining notes are on the crystal's structure and ground state.", "The electrons with a U may settle in several states, and this is the lowest that a search found in this cell."]}, "run_times": {"this_property": ["Our DFT code, r²SCAN+U+rVV10 single point with density of states (16 atoms, 48 k-points, 245-point k-mesh for the density of states, spin-polarised): 80 s on 16 vCPUs (AMD EPYC)."]}}